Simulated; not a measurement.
{"formula": "Ca2Ti2SnO8", "space_group": "C2/m", "property": "elastic stiffness", "method": {"name": "r²SCAN, from the stresses under strains of about 1% with the atoms relaxed, at 0 K", "program": "dft", "known_error": "In our tests of r²SCAN on semiconductors and insulators without moments, the bulk modulus was typically 6% from the measured one (167 crystals), and the shear modulus 4%, mostly too high (57)."}, "notes": ["The constants are the independent ones, in Voigt's notation, with x along a and y in the plane of a and b.", "The first three moduli are a polycrystal's, as Hill's means of Reuss's and Voigt's bounds, and they give the sound speeds and the Debye temperature. The hydrostatic bulk modulus is a single crystal's, in the limit of zero pressure. The minimum conductivity is Cahill's estimate of what vibrations alone would carry in the same solid fully disordered, at high temperature, and isn't the crystal's.", "An elastically stable crystal can still have unstable vibrations.", "The values leave out spin–orbit coupling.", "The remaining notes are on the crystal's structure and ground state.", "In a wide-gap oxide of Ti, V, Nb, Ta, Mo or W, the gap in r²SCAN is typically 0 to 15% below the measured edge of absorption, by our tests."], "caution": "Some of these results are doubtful; see the notes after them.", "values": {"bulk_modulus_GPa": 132, "shear_modulus_GPa": 44.1, "young_modulus_GPa": 119, "poisson_ratio": 0.35, "elastically_stable": true, "elastic_constants_GPa": {"C11": 189, "C12": 60.2, "C13": 94.1, "C22": 226, "C23": 122, "C33": 246, "C44": 49.8, "C55": 67.9, "C66": 16.4, "C15": 1.0, "C25": 3.1, "C35": -20.2, "C46": -9.6}, "density_g_per_cm3": 4.19, "hydrostatic_bulk_modulus_GPa": 128, "bulk_modulus_bounds_GPa": [128, 135], "shear_modulus_bounds_GPa": [35.6, 52.5], "universal_anisotropy_index": 2.4, "bulk_over_shear_modulus": 2.99, "young_moduli_along_x_y_z_GPa": [151, 162, 151], "linear_compressibilities_along_x_y_z_per_TPa": [3.77, 2.72, 1.3], "longitudinal_sound_speed_km_per_s": 6.74, "transverse_sound_speed_km_per_s": 3.24, "mean_sound_speed_km_per_s": 3.65, "debye_temperature_K": 463, "minimum_lattice_thermal_conductivity_W_per_m_K": 1.3}, "structure": {"cell": {"a": 11.261, "b": 6.097, "c": 5.239, "beta": 111.3}, "sites": [["Ca", "4i", 0.2757, 0, 0.3326], ["Ti", "4g", 0, 0.269, 0], ["Sn", "2c", 0, 0, 0.5], ["O", "4i", 0.1008, 0, 0.9163], ["O", "4i", 0.3989, 0, 0.0527], ["O", "8j", 0.1064, 0.2267, 0.3835]], "relaxed_in": "r²SCAN", "starting_structure": "a calculated one from the Open Quantum Materials Database"}, "ground_state": {"method": "r²SCAN", "program": "dft", "energy_above_hull_meV_per_atom": 41, "magnetic_order": "none"}, "notes_on_the_results": {"notes": ["The crystal is so anisotropic that its polycrystal's shear modulus, and what follows from that, is only a rough guide."]}, "run_times": {"this_property": ["r²SCAN relaxation in a fixed cell for the elastic constants, 9 runs (13 atoms, 135 k-points): from 6 s (1 step) to 30 s (8 steps) on 16 vCPUs (AMD EPYC), summing to 2.7 min."]}}